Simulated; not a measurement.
{"formula": "Na2VO(SO4)2", "space_group": "P2_12_12_1", "property": "band gap", "method": {"name": "HSE06, without phonons or spin–orbit coupling", "program": "dft", "known_error": "In our tests on seven magnetic oxides of Ti or V, HSE06's gap was 0.9 to 2.2 eV wider than the measured one."}, "notes": ["The least direct gap is taken within one spin.", "Excitations within a partly filled d shell can absorb light far below this gap.", "Coordinates of k are in the reciprocal axes of the conventional cell.", "The remaining notes are on the crystal's structure and ground state.", "r²SCAN+U can choose the wrong magnetic order, or give one to a crystal that really has none.", "A U can give moments to a compound with one d electron that really has none, as it does the metal SrVO₃, and VO₂, whose ions really pair."], "caution": "The crystal's structure or ground state is in some doubt; see the notes after the results.", "structure": {"cell": {"a": 6.31, "b": 6.79, "c": 16.727}, "sites": [["Na", "4a", 0.132, 0.1019, 0.2555], ["Na", "4a", 0.2225, 0.6227, 0.5841], ["V", "4a", 0.0368, 0.6546, 0.91], ["S", "4a", 0.0388, 0.9081, 0.0702], ["S", "4a", 0.1436, 0.4035, 0.7486], ["O", "4a", 0.0142, 0.458, 0.8211], ["O", "4a", 0.0189, 0.8656, 0.8148], ["O", "4a", 0.0254, 0.9076, 0.9809], ["O", "4a", 0.0434, 0.4966, 0.9807], ["O", "4a", 0.0546, 0.1085, 0.099], ["O", "4a", 0.148, 0.3035, 0.3951], ["O", "4a", 0.223, 0.7873, 0.0948], ["O", "4a", 0.2271, 0.7678, 0.2662], ["O", "4a", 0.2221, 0.4313, 0.2223]], "relaxed_in": "r²SCAN+U (U = 1 eV on V)", "starting_structure": "a calculated one from the Materials Project"}, "values": {"band_gap_eV": 4.17, "gap_type": "indirect", "valence_top_at": "Γ", "conduction_bottom_at": "zone-boundary point k = (0.5, 0.5, 0)", "least_direct_gap_eV": 4.23, "least_direct_gap_at": "Γ", "sizes_of_the_largest_moments_within_atomic_spheres_μB": {"V": 0.73, "O": 0.12}}, "ground_state": {"method": "r²SCAN+U", "program": "dft", "energy_above_hull_meV_per_atom": 0, "band_gap_eV": 2.49, "magnetic_order": "ferromagnetic", "kind_of_order_is_decided_in_this_method": false}, "notes_on_the_results": {"notes": ["Both edges belong to the majority spin.", "The remaining notes are on the crystal's structure and ground state.", "The magnetic order is undecided, since the lowest states are too close to rank with confidence."]}, "run_times": {"this_property": ["HSE06 single point with band energies (56 atoms, 12 k-points, bands at 6 k-points, spin-polarised): 57 s on 32 vCPUs (AMD EPYC)."]}}